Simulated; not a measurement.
{"material": "amorphous SiO₂/largely crystalline HfO₂ with an oxide layer of 50% Ba and 50% Mg", "family": "dipole layers between amorphous silica and largely crystalline hafnia", "design": {"dopant": "Ba", "codopant": "Mg", "share": 50}, "added_cations_1e14_per_cm2": {"Ba": 3.63, "Mg": 3.63}, "method": "Learned potentials made this structure. NEP89 quenched the two films, and PET-MAD relaxed them, and then, with every mass set to 25 u, melted the middle of the stack at 5000 K, held it at 3200 K for 4.5 ps, cooled it to 1400 K in 9 ps and then to 100 K, and relaxed it. r²SCAN at 500 eV (PAW, Γ point, dipole correction) then relaxed it for up to 12 steps, towards 0.12 eV/Å. Atoms tagged 0 stayed where the potentials put them, and those tagged 2 moved as one body. The undoped stacks' and crystalline oxides' values were calculated beforehand in the DFT code, with the same PAW files. A threshold shift is the vacuum step of a blank, which is the same stack with a layer of HfO₂, less this stack's.", "check_against_measurements": "This method missed its check: for six elements, differences between mean shifts were 0.32 V off, where 0.25 was allowed and predicting no change gives 0.44. That supports a large change's direction, and not its size. The other quantities are unchecked. No measured shift was compared for Ba.", "limits": "There is no silicon channel, gate metal or fixed charge, and the layer was put at the interface by hand. The potentials have no explicit long-range electrostatics. PET-MAD's energies favour large dipoles more than r²SCAN's do, so it probably exaggerates differences between layers. The slab's free faces can set its gap. The melt's height is fixed by an assumed volume for each oxide, which the added thickness mostly repeats.", "note": "This is one small glass. Its step scatters from glass to glass by 0.6 to 1.2 V, depending on the layer, so only the mean of many is a prediction. A state's shares are as the DFT code divides it among the atoms, and another division would give other shares.", "zero_of_the_shifts": "The blank only adds HfO₂ to HfO₂, which should shift nothing, yet its vacuum step lies 0.26 ± 0.05 V from that of the stack with no layer, for an unknown cause. So the zero of these shifts is unsure by about that much, and those from the blank were mostly more negative than the measured ones.", "threshold_shift_of_all_cells_V": {"mean": -0.983, "standard_error": 0.074, "cells": 128, "mean_from_the_stack_with_no_layer": -0.718}, "r2SCAN": {"vacuum_step_hafnia_less_silica_eV": -0.68, "slab_gap_eV": 4.182, "highest_filled_state_shares": {"O": 0.95, "Si": 0.0, "Hf": 0.03, "Mg": 0.02, "Ba": 0.0}, "lowest_empty_state_shares": {"O": 0.39, "Si": 0.0, "Hf": 0.61, "Mg": 0.0, "Ba": 0.0}, "threshold_shift_V": -0.61, "largest_force_left_eV_per_angstrom": 0.921, "dopants": {"Ba": {"effective_coordination_number": 5.72, "oxygen_bond_angstrom": 2.701, "share_of_its_oxygens_on_Si": 0.43, "share_of_its_oxygens_on_Hf": 0.65}, "Mg": {"effective_coordination_number": 4.21, "oxygen_bond_angstrom": 2.008, "share_of_its_oxygens_on_Si": 0.41, "share_of_its_oxygens_on_Hf": 0.65}}, "Si_O_Si_bridges": 43, "oxygens_on_one_Si": 10, "O_O_bonds": 0}, "structure_from_the_learned_potentials": {"cell_angstrom": [10.5, 10.5, 29.0], "elements": "O O O Si O Si Si Si Si O O O Si O O Si O O Si O Si O O Si O Si O Si O Si O O O O O Si O O Si O Si O O O O O O Si O O O O O O O Si O Si Si Si Si O Si O O O O O Si O O O O Hf O Hf Hf O O O O O O O O O Hf Hf O O O Hf O Hf O O O O Hf O Hf O O O Hf O Hf Hf O O O O Hf Hf Hf O Hf Hf O Hf O O O Hf Hf Hf O O O Hf O Hf O O O O O O O O Hf O O O O O O Mg O O Mg Ba Mg Ba Ba O O Ba Mg O", "tags": "1010011110010111110000110000100011111101010100100001000111101011010101002212212212222111212111222221221121112122122111121111221212211121211112221111111111111111", "positions_angstrom": [[2.842, 5.31, 10.439], [8.64, 5.703, 7.679], [1.967, 9.716, 9.191], [5.654, 4.928, 6.87], [6.681, 10.021, 8.979], [6.064, 0.997, 9.232], [5.935, 2.266, 15.306], [2.472, 6.463, 11.619], [1.59, 4.814, 9.437], [6.353, 4.644, 8.316], [8.553, 8.902, 7.561], [2.165, 2.028, 12.647], [1.719, 0.686, 8.66], [8.241, 0.102, 12.462], [9.434, 6.322, 11.445], [9.407, 0.413, 11.331], [4.713, 0.807, 10.108], [0.39, 0.121, 11.968], [2.967, 1.622, 6.091], [2.766, 3.223, 5.78], [8.082, 9.222, 9.058], [2.188, 3.916, 8.149], [7.84, 7.869, 9.965], [1.82, 0.881, 11.59], [8.873, 7.211, 5.532], [7.969, 4.474, 8.526], [9.904, 9.843, 5.52], [2.728, 4.519, 6.734], [9.351, 1.989, 11.035], [0.227, 0.651, 6.061], [0.451, 7.987, 6.902], [4.494, 1.259, 5.598], [7.33, 3.237, 12.334], [9.151, 10.078, 9.964], [8.289, 4.242, 10.068], [2.753, 8.373, 9.476], [1.648, 1.497, 10.072], [6.768, 6.032, 11.73], [8.563, 2.838, 6.138], [3.056, 10.284, 11.776], [8.208, 5.837, 6.108], [6.979, 1.991, 10.069], [2.876, 1.287, 7.685], [5.739, 9.667, 11.901], [8.455, 3.114, 7.752], [5.592, 3.574, 6.004], [9.895, 4.157, 13.043], [9.53, 8.482, 6.348], [0.432, 0.506, 7.677], [6.58, 5.996, 6.061], [1.726, 0.815, 5.399], [1.234, 5.901, 12.511], [4.114, 5.325, 6.995], [0.811, 6.047, 8.688], [7.326, 1.817, 5.723], [7.956, 6.975, 11.338], [4.25, 8.699, 9.999], [4.445, 9.976, 10.984], [7.05, 9.554, 12.827], [1.43, 6.865, 7.436], [8.005, 2.886, 10.958], [1.761, 5.754, 6.285], [10.428, 5.089, 11.884], [0.507, 4.303, 10.532], [8.563, 4.352, 5.453], [3.688, 6.786, 12.578], [5.712, 1.647, 7.837], [1.955, 7.695, 10.705], [5.797, 2.002, 6.266], [7.892, 8.105, 12.662], [2.737, 7.598, 8.066], [9.898, 2.016, 5.757], [8.255, 3.07, 21.788], [9.729, 10.069, 23.172], [4.568, 9.999, 17.436], [9.731, 3.069, 23.172], [1.892, 8.319, 22.069], [6.868, 8.242, 19.928], [0.525, 4.817, 23.54], [3.005, 6.569, 21.784], [9.66, 1.341, 19.861], [5.726, 6.571, 21.591], [8.584, 1.32, 23.601], [3.333, 4.819, 23.599], [8.253, 6.572, 21.788], [8.106, 8.392, 16.257], [5.592, 3.095, 19.507], [8.12, 7.977, 18.264], [0.524, 8.32, 23.543], [8.676, 5.792, 14.85], [5.725, 10.069, 21.591], [3.1, 1.277, 17.544], [9.751, 0.275, 17.62], [0.527, 6.734, 19.39], [0.478, 3.068, 21.584], [5.773, 1.319, 23.548], [3.007, 3.069, 21.784], [8.584, 8.321, 23.601], [4.479, 3.068, 23.174], [9.486, 3.287, 18.206], [7.142, 1.32, 22.076], [3.332, 1.32, 23.598], [6.72, 6.445, 17.912], [7.175, 10.025, 18.116], [7.144, 4.82, 22.074], [2.894, 4.126, 14.696], [5.568, 6.43, 19.546], [0.387, 10.213, 19.394], [0.476, 10.068, 21.585], [1.655, 6.816, 17.747], [0.476, 6.57, 21.586], [8.585, 4.822, 23.6], [5.579, 10.066, 19.312], [7.14, 8.321, 22.078], [1.894, 4.818, 22.069], [6.888, 1.294, 19.944], [2.959, 8.393, 17.735], [8.313, 1.521, 18.373], [6.961, 4.822, 20.032], [4.476, 10.069, 23.175], [3.224, 7.889, 15.848], [2.247, 1.047, 15.612], [9.717, 8.523, 19.352], [7.497, 7.293, 14.69], [1.893, 1.32, 22.068], [9.729, 6.57, 23.172], [1.728, 1.263, 19.926], [5.774, 4.818, 23.545], [7.042, 1.253, 15.881], [4.477, 6.568, 23.175], [5.728, 3.068, 21.59], [3.161, 2.253, 14.378], [4.419, 8.07, 19.123], [1.832, 10.074, 17.798], [3.331, 8.319, 23.597], [1.704, 8.402, 19.904], [0.524, 1.32, 23.54], [4.514, 4.773, 19.094], [9.337, 6.259, 18.343], [1.937, 2.845, 17.835], [0.623, 2.972, 19.373], [3.004, 10.07, 21.785], [8.253, 10.07, 21.788], [5.772, 8.319, 23.55], [4.454, 1.422, 19.151], [6.544, 9.367, 14.334], [6.507, 3.747, 15.02], [6.443, 9.964, 16.253], [6.88, 3.105, 18.03], [5.08, 1.851, 13.927], [4.173, 7.626, 14.225], [5.048, 4.387, 12.2], [8.065, 4.735, 18.331], [0.7, 5.3, 15.503], [0.116, 10.233, 15.482], [1.242, 4.849, 19.905], [5.714, 6.647, 14.774], [4.613, 5.039, 16.439], [8.096, 4.175, 13.853], [4.537, 2.317, 16.304]]}, "structure_after_r2SCAN": {"cell_angstrom": [10.5, 10.5, 29.0], "elements": "O O O Si O Si Si Si Si O O O Si O O Si O O Si O Si O O Si O Si O Si O Si O O O O O Si O O Si O Si O O O O O O Si O O O O O O O Si O Si Si Si Si O Si O O O O O Si O O O O Hf O Hf Hf O O O O O O O O O Hf Hf O O O Hf O Hf O O O O Hf O Hf O O O Hf O Hf Hf O O O O Hf Hf Hf O Hf Hf O Hf O O O Hf Hf Hf O O O Hf O Hf O O O O O O O O Hf O O O O O O Mg O O Mg Ba Mg Ba Ba O O Ba Mg O", "tags": "1010011110010111110000110000100011111101010100100001000111101011010101002212212212222111212111222221221121112122122111121111221212211121211112221111111111111111", "positions_angstrom": [[2.896, 5.4, 10.387], [8.64, 5.703, 7.679], [1.973, 9.725, 9.17], [5.654, 4.928, 6.87], [6.681, 10.021, 8.979], [6.108, 1.009, 9.227], [5.997, 2.715, 15.048], [2.546, 6.561, 11.584], [1.641, 4.846, 9.433], [6.353, 4.644, 8.316], [8.553, 8.902, 7.561], [2.044, 1.991, 12.578], [1.719, 0.686, 8.66], [8.184, 0.112, 12.311], [9.631, 6.497, 11.34], [9.408, 0.416, 11.261], [4.796, 0.824, 10.164], [0.38, 0.03, 11.896], [2.967, 1.622, 6.091], [2.766, 3.223, 5.78], [8.082, 9.222, 9.058], [2.188, 3.916, 8.149], [7.831, 7.902, 10.022], [1.789, 0.835, 11.536], [8.873, 7.211, 5.532], [7.969, 4.474, 8.526], [9.904, 9.843, 5.52], [2.728, 4.519, 6.734], [9.429, 2.0, 11.014], [0.227, 0.651, 6.061], [0.451, 7.987, 6.902], [4.494, 1.259, 5.598], [7.337, 3.168, 12.265], [9.183, 10.104, 9.878], [8.345, 4.256, 10.052], [2.752, 8.384, 9.457], [1.635, 1.502, 10.048], [7.125, 5.932, 11.937], [8.563, 2.838, 6.138], [3.058, 10.274, 11.735], [8.208, 5.837, 6.108], [7.103, 1.981, 9.962], [2.876, 1.287, 7.685], [5.69, 9.517, 11.924], [8.455, 3.114, 7.752], [5.592, 3.574, 6.004], [9.873, 4.346, 12.976], [9.53, 8.482, 6.348], [0.432, 0.506, 7.677], [6.58, 5.996, 6.061], [1.726, 0.815, 5.399], [1.343, 5.953, 12.476], [4.114, 5.325, 6.995], [0.811, 6.047, 8.688], [7.326, 1.817, 5.723], [8.111, 7.041, 11.407], [4.257, 8.725, 9.932], [4.464, 9.96, 10.961], [7.079, 9.537, 12.798], [1.43, 6.865, 7.436], [8.06, 2.876, 10.917], [1.761, 5.754, 6.285], [10.525, 5.205, 11.821], [0.581, 4.324, 10.534], [8.563, 4.352, 5.453], [3.79, 7.018, 12.444], [5.712, 1.647, 7.837], [1.921, 7.746, 10.673], [5.797, 2.002, 6.266], [7.959, 8.131, 12.717], [2.737, 7.598, 8.066], [9.898, 2.016, 5.757], [8.724, 3.548, 21.135], [10.198, 10.547, 22.52], [4.713, 10.572, 17.056], [10.2, 3.547, 22.52], [2.361, 8.797, 21.417], [7.399, 8.689, 19.309], [0.994, 5.295, 22.887], [3.474, 7.047, 21.132], [10.04, 1.88, 19.119], [6.195, 7.049, 20.938], [9.053, 1.798, 22.948], [3.802, 5.297, 22.946], [8.722, 7.05, 21.136], [8.942, 8.704, 15.611], [6.044, 3.61, 18.86], [8.7, 8.648, 17.619], [0.993, 8.798, 22.89], [8.599, 5.689, 15.078], [6.194, 10.548, 20.939], [3.276, 1.747, 17.347], [9.915, 0.35, 17.104], [0.955, 7.157, 18.782], [0.947, 3.546, 20.932], [6.242, 1.797, 22.895], [3.476, 3.548, 21.132], [9.053, 8.8, 22.949], [4.948, 3.546, 22.522], [9.916, 3.71, 17.331], [7.611, 1.799, 21.424], [3.8, 1.798, 22.945], [7.198, 7.134, 17.078], [7.376, 10.388, 17.425], [7.613, 5.298, 21.422], [2.946, 4.249, 14.238], [6.164, 6.944, 18.882], [0.655, 10.669, 18.817], [0.945, 10.546, 20.933], [2.178, 7.158, 17.193], [0.945, 7.048, 20.933], [9.054, 5.3, 22.947], [5.94, 10.544, 18.79], [7.609, 8.799, 21.425], [2.363, 5.296, 21.417], [7.359, 1.749, 19.251], [3.298, 8.901, 17.338], [8.627, 1.953, 17.614], [7.482, 5.357, 19.316], [4.945, 10.547, 22.523], [3.36, 8.759, 15.36], [2.304, 1.479, 15.478], [10.173, 8.921, 18.946], [7.545, 7.296, 14.937], [2.362, 1.798, 21.416], [10.198, 7.048, 22.52], [2.129, 1.781, 19.186], [6.242, 5.297, 22.892], [7.257, 1.812, 15.552], [4.946, 7.046, 22.522], [6.197, 3.547, 20.938], [3.271, 2.392, 14.125], [4.926, 8.555, 18.569], [2.07, 10.464, 17.365], [3.8, 8.797, 22.944], [2.203, 8.797, 19.275], [0.993, 1.798, 22.888], [4.993, 5.314, 18.553], [9.793, 6.757, 17.702], [2.277, 3.53, 17.282], [0.907, 3.478, 18.752], [3.473, 10.548, 21.132], [8.722, 10.548, 21.136], [6.241, 8.797, 22.897], [4.86, 1.923, 18.781], [6.48, 9.472, 14.274], [6.259, 4.218, 14.55], [6.35, 10.606, 15.792], [7.301, 3.609, 17.38], [5.184, 1.881, 13.826], [4.491, 8.185, 13.89], [5.104, 4.601, 12.202], [8.466, 5.271, 17.327], [0.609, 5.041, 15.323], [0.677, 10.066, 15.003], [1.621, 5.301, 19.294], [5.672, 6.927, 14.677], [4.11, 5.488, 16.083], [8.003, 4.447, 13.582], [4.694, 2.773, 16.114]]}, "run_times": ["melt and quench of 2 cells with the learned potential PET-MAD, 64 runs (160 atoms): 2,010 to 4,848 s each on 4 vCPUs (AMD EPYC, Intel Xeon).", "r²SCAN relaxation, 128 runs (160 atoms): 110 to 1,041 s each on 16 vCPUs (AMD EPYC, Intel Xeon).", "HSE06 single point, 4 runs (160 atoms): 398 to 559 s each on 16 vCPUs (AMD EPYC)."]}